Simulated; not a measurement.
{"property": "XPS core-level shifts at a defect", "host": "hafnon, HfSiO₄", "formula": "HfSiO4", "space_group": "I4_1/amd", "defect": "Ti on a site of Hf next to Y on a site of Hf", "symbol": "Ti_Hf–Y_Hf(-1)", "charge": -1, "series": ["Core-level shifts of Ti in hafnon, HfSiO₄", "Core-level shifts of Y in hafnon, HfSiO₄", "Core-level shifts of the host's atoms around a guest on a site of Hf next to Y on a site of Hf in hafnon, HfSiO₄"], "method": "Every value is calculated by DFT, and not measured, in the plane-wave PAW program VASP 6.6.1. The cell has 180 sites, on a lattice from r²SCAN in our DFT code, with one mean-value k-point, a cutoff of 410 eV and the PAW files Hf_sv_GW, O, Si_GW, Ti_sv and Y_sv. The start is the lowest state of this charge in an earlier search of many sites, shapes and spins, in r²SCAN and HSE06. Its relaxation is in the meta-GGA r²SCAN, as a closed shell. That state's bonds, charges and core levels are used to choose at most three atoms, within 5.5 Å of the defect. On that structure, r²SCAN, the screened hybrid HSE06 and the GGA PBEsol give each one's binding energy as the difference of two total energies (ΔSCF), without and with a whole core hole. Its electron leaves the cell, the valence electrons relax, and the atoms and the other core electrons are held. The hole has no spin, and there is no spin–orbit coupling. Such an energy holds a constant of the PAW file, so only its shift is given, from a reference in the same supercell. Our own code aligns each cell with the perfect one by its far atoms' core levels, and takes out the potential of a charged defect's images, as Kumagai and Oba's point charges (Phys. Rev. B 89, 195205) in the crystal's calculated static permittivity. Bader charges are from critic2, with the smooth valence density summed in the whole density's basins, so they can differ from all-electron ones. The warm-ups start from neutral atoms' density, which in a charged cell draws a harmless warning from VASP's mixer (BRMIX).", "definitions": "A positive shift is to a higher binding energy. It's that between two peaks of one sample, with one Fermi level, in the limit of few defects. A defect that moves the Fermi level also moves all the peaks together, which isn't counted. A charged defect's own potential is counted, with no screening by free carriers or by a nearby defect of the other sign. The initial-state part is from the Kohn–Sham core level in the ground state, and the screening part is the rest, which is negative where the electrons screen the hole better than at the reference. The final state is the one that an SCF with a closed shell reached, and there are no satellites, widths or intensities. Few atoms lie beside a dilute defect, so a shift doesn't show that its peak could be seen. A small v is a vacancy.", "lab_check": "This method missed its lab check, whose mark was a mean miss of 25%. On 36 shifts of a host's atom with one or two known bonds changed, r²SCAN's mean miss was 0.63 eV, or 56% of the measured shifts' mean size (59% in HSE06 and 52% in PBEsol). Of the 34 that were measured at 0.3 eV or more, it gave 33 the right sign and 1 almost no shift, but it gave the smaller shift of Si–H in silicon the wrong sign. All are lines of O, C, Si, Ge or As, so no metal's line was checked, and none was measured at a lone defect in a bulk crystal. They are of the same bond at a surface, at an interface or in a film, where its strain, screening and charge differ. Our shift was too large in 13 of the 14 where our defect was charged (mostly O–H), and too small in 15 of the 22 where it was neutral. On 6 shifts between two forms of a guest, mostly in heavily doped or implanted samples, r²SCAN's mean miss was 2.55 eV (89%), with every sign right. Most of that miss is from two shifts in SiO₂ between forms of opposite charge, which it made about 2.5 times too large.", "known_error": "In our tests in r²SCAN, a cell about twice as large moved 35 shifts at 16 charged defects by a mean 0.02 eV (1.5% of their mean size) and at most 0.08, and 12 shifts at 6 neutral ones by a mean 0.04 eV (6%) and at most 0.15, at a deep defect in silicon. A cutoff of 600 eV with harder PAW files for the light elements moved 20 shifts by a mean 0.01 eV (0.7%). Like atoms' core levels in the perfect cells differ by up to 0.04 eV, and mostly by under 0.01, so a shift of under 0.1 eV means little. Searching 61 defects again, with three times the random moves, found a lower state at 7 of their 183 stable charges (4%).", "lines": [{"line": "Ti 2p", "atom": "Ti1", "which": "the defect's own Ti", "neighbours_in_r²SCAN": "8 O at 1.98 to 2.37 Å", "Bader_charge_in_r²SCAN_e": 2.39, "against": "the line of Ti_Hf(0) in the same crystal", "shift_eV": {"r²SCAN": -0.31, "HSE06": -0.31, "PBEsol": -0.31}, "agreement_between_methods": "The three methods agree on the sign. They span 0.00 eV, or 0% of their mean size.", "parts_in_r²SCAN_eV": {"initial_state": -0.34, "screening": 0.03}, "alignment_and_images_included_in_r²SCAN_eV": -0.3, "reference_sites_in_r²SCAN": [{"neighbours": "8 O at 2.04 to 2.23 Å", "Bader_charge_e": 2.4}]}, {"line": "Y 3d", "atom": "Y2", "which": "the defect's own Y", "neighbours_in_r²SCAN": "8 O at 2.22 to 2.41 Å", "Bader_charge_in_r²SCAN_e": 2.29, "against": "the line of Y_Hf(-1) in the same crystal", "shift_eV": {"r²SCAN": 0.04, "HSE06": 0.05, "PBEsol": 0.04}, "agreement_between_methods": "The three methods agree that it's within 0.1 eV of zero. They span 0.01 eV.", "parts_in_r²SCAN_eV": {"initial_state": 0.07, "screening": -0.03}, "alignment_and_images_included_in_r²SCAN_eV": -0.03, "reference_sites_in_r²SCAN": [{"neighbours": "8 O at 2.22 to 2.38 Å", "Bader_charge_e": 2.29}]}, {"line": "O 1s", "atom": "O7", "which": "the O whose bonds the defect changes most, or one of several such, which is on or near a site of its own, 2.1 Å from the nearest part of the defect", "neighbours_in_r²SCAN": "1 Si at 1.61 Å, 1 Ti at 2.09 Å and 1 Y at 2.22 Å", "Bader_charge_in_r²SCAN_e": -1.45, "against": "the line of O in the perfect crystal", "shift_eV": {"r²SCAN": -0.76, "HSE06": -0.73, "PBEsol": -0.74}, "agreement_between_methods": "The three methods agree on the sign. They span 0.03 eV, or 4% of their mean size.", "parts_in_r²SCAN_eV": {"initial_state": -0.56, "screening": -0.2}, "alignment_and_images_included_in_r²SCAN_eV": -0.34, "reference_sites_in_r²SCAN": [{"neighbours": "1 Si at 1.62 Å and 2 Hf at 2.12 to 2.26 Å", "Bader_charge_e": -1.48}]}], "structure_in_r²SCAN": {"shape": "One Ti lies on an 8-fold site of Hf, with 8 O at 1.98 to 2.37 Å. One Y lies on an 8-fold site of Hf, with 8 O at 2.22 to 2.41 Å. Those two atoms are 3.56 Å apart.", "largest_force_eV_per_Å": 0.03, "triplet_above_the_closed_shell_at_this_structure_and_k_point_eV": 3.71, "nearest_and_most_shifted_atoms": {"columns": "atom, x, y and z (Å from the defect's middle), Bader charge (e), and initial-state shift (eV; O 1s, Ti 2p and Y 3d) from its own site in the perfect crystal, or for one of the defect's own atoms from its reference", "rows": ["Ti1 -1.615 0.000 0.748 +2.39 -0.34", "Y2 1.615 0.000 -0.748 +2.29 +0.07", "O3 0.296 -0.001 1.266 -1.44 -0.31", "O4 -1.663 -2.007 0.343 -1.44 -0.12", "O5 -1.661 2.009 0.343 -1.44 -0.12", "O6 -3.643 0.004 1.154 -1.45 -0.21", "O7 -0.586 -0.001 -1.069 -1.45 -0.56", "O8 1.643 -2.184 -0.357 -1.51 -0.76", "O9 1.640 2.186 -0.357 -1.50 -0.75", "O10 3.812 0.006 -1.134 -1.50 -0.73", "O11 -1.670 -1.214 2.647 -1.45 -0.28", "O12 -1.671 1.216 2.649 -1.45 -0.28", "O13 2.851 0.001 1.259 -1.50 -0.57", "O14 -2.960 0.002 -1.201 -1.45 -0.49", "O15 1.625 -1.263 -2.757 -1.50 -0.60", "O16 1.628 1.263 -2.758 -1.50 -0.60"]}, "references": {"Ti_Hf(0)": "One Ti lies on an 8-fold site of Hf, with 8 O at 2.04 to 2.23 Å.", "Y_Hf(-1)": "One Y lies on an 8-fold site of Hf, with 8 O at 2.22 to 2.38 Å."}, "primitive_cell_Å": ["3.2906 3.2906 2.9854", "-3.2906 -3.2906 2.9854", "3.2906 -3.2906 -2.9854"], "supercell_matrix": [[3, 1, 1], [-1, 0, 2], [-2, -3, -2]], "nearest_image_Å": 13.7}, "run_times": ["r²SCAN relaxation in VASP, with core levels and a triplet's single point, 3 runs (180 atoms): 1,315 to 1,825 s each on 16 vCPUs (AMD EPYC, Intel Xeon).", "r²SCAN relaxation of the perfect cell in VASP, with core levels (180 atoms): 632 s on 16 vCPUs (AMD EPYC).", "r²SCAN single point in VASP, and its Bader charges in critic2, 4 runs (180 atoms): 309 to 455 s each on 16 vCPUs (Intel Xeon).", "r²SCAN single points without a core hole and with each, in VASP, from a semilocal warm-up, 4 runs (180 atoms): 1,181 to 2,638 s each on 16 vCPUs (AMD EPYC, Intel Xeon).", "HSE06 single point without a core hole, in VASP, from a semilocal warm-up, 4 runs (180 atoms): 2,388 to 2,858 s each on 16 vCPUs (AMD EPYC, Intel Xeon).", "HSE06 single point with a core hole, in VASP, from a semilocal warm-up, 6 runs (180 atoms): 1,909 to 16,563 s each on 16 vCPUs (AMD EPYC, Intel Xeon).", "PBEsol single points without a core hole and with each, in VASP, from a semilocal warm-up, 4 runs (180 atoms): 551 to 1,296 s each on 16 vCPUs (AMD EPYC, Intel Xeon).", "PBEsol single point without a core hole, in VASP, from a semilocal warm-up (180 atoms): 259 s on 16 vCPUs (AMD EPYC)."]}